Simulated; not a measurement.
{"formula": "Mn3(PO4)2", "space_group": "P2_1/c", "property": "electronic permittivity and Born charges", "method": {"name": "HSE06 perturbation theory, with the ions held, on the structure from r²SCAN+U (U = 1.7 eV on Mn), in its magnetic order", "program": "dft", "known_error": "In our tests of HSE06 on 15 magnetic insulators, beside four in which it gave no value or didn't finish, the electronic permittivity was typically 6% from the measured one, and no crystal's mean error was much over 10%, except in two compounds of Eu, whose values were 20 and 51% too high."}, "notes": ["The indices and the reflectance, at normal incidence, hold well below the gap and above the vibrations, and the polarisability is by Clausius and Mossotti's relation. A single permittivity is a mean over directions, and the single index and the reflectance follow from the mean electronic permittivity. The principal indices are listed lowest first, and the birefringence is their spread.", "Tensors have x along a and y in the plane of a and b, and a Born tensor is that of the atom at its site's listed position, with a row for each direction of the field. An element's sites are numbered in the structure's order.", "The structure's stability wasn't tested in HSE06.", "The remaining notes are on the crystal's structure and ground state.", "In our tests on oxides of divalent Mn or Ni, the gap in r²SCAN with a U was mostly too narrow, by up to 1.8 eV.", "r²SCAN+U can choose the wrong magnetic order, or give one to a crystal that really has none."], "caution": "The crystal's structure or ground state is in some doubt; see the notes after the results.", "values": {"electronic_permittivity": 2.93, "refractive_index": 1.71, "principal_refractive_indices": [1.702, 1.71, 1.724], "birefringence": 0.022, "reflectance_below_the_gap": 0.069, "electronic_polarisability_Å3_per_formula_unit": 14.6, "electronic_permittivity_tensor": [[2.96, 0, -0.02], [0, 2.9, 0], [-0.02, 0, 2.94]], "born_charges_e": [{"site": "Mn1", "mean": 2.49, "tensor": [[2.43, -0.14, -0.02], [-0.15, 2.65, -0.1], [-0.03, -0.11, 2.39]]}, {"site": "Mn2", "mean": 2.4, "tensor": [[2.49, -0.08, 0.08], [-0.08, 1.93, -0.03], [0.08, -0.06, 2.79]]}, {"site": "Mn3", "mean": 2.4, "tensor": [[2.35, -0.17, -0.12], [-0.26, 2.42, -0.07], [-0.14, 0.04, 2.43]]}, {"site": "P1", "mean": 3.48, "tensor": [[3.42, 0.23, -0.06], [0.05, 3.45, -0.09], [-0.07, 0.06, 3.56]]}, {"site": "P2", "mean": 3.57, "tensor": [[3.82, -0.07, -0.16], [0.17, 3.62, -0.18], [-0.07, 0.04, 3.27]]}, {"site": "O1", "mean": -1.78, "tensor": [[-2.08, -0.25, -0.02], [-0.28, -2.04, -0.06], [0.03, -0.05, -1.21]]}, {"site": "O2", "mean": -1.82, "tensor": [[-1.26, -0.02, -0.1], [-0.03, -1.92, -0.47], [-0.08, -0.48, -2.29]]}, {"site": "O3", "mean": -1.76, "tensor": [[-1.44, 0.26, 0.03], [0.27, -1.81, 0.6], [0.01, 0.55, -2.01]]}, {"site": "O4", "mean": -1.8, "tensor": [[-2.17, -0.61, 0.07], [-0.68, -1.68, -0.17], [0.07, -0.21, -1.56]]}, {"site": "O5", "mean": -1.79, "tensor": [[-1.84, 0.1, -0.28], [0.03, -1.07, -0.05], [-0.3, -0.04, -2.46]]}, {"site": "O6", "mean": -1.79, "tensor": [[-1.97, 0.15, 0.53], [0.1, -1.16, -0.02], [0.55, -0.08, -2.24]]}, {"site": "O7", "mean": -1.77, "tensor": [[-1.75, -0.4, -0.17], [-0.31, -2.37, -0.08], [-0.19, -0.08, -1.2]]}, {"site": "O8", "mean": -1.83, "tensor": [[-2.01, 0.83, 0.2], [0.83, -2.0, 0.1], [0.14, 0.13, -1.47]]}]}, "structure": {"cell": {"a": 8.793, "b": 11.509, "c": 6.261, "beta": 98.9}, "sites": [["Mn", "4e", 0.0581, 0.115, 0.1514], ["Mn", "4e", 0.2744, 0.0747, 0.6686], ["Mn", "4e", 0.3656, 0.6944, 0.6261], ["P", "4e", 0.0875, 0.6393, 0.888], ["P", "4e", 0.3929, 0.086, 0.1922], ["O", "4e", 0.0646, 0.205, 0.604], ["O", "4e", 0.0722, 0.5678, 0.6765], ["O", "4e", 0.1251, 0.567, 0.0952], ["O", "4e", 0.2186, 0.7272, 0.8745], ["O", "4e", 0.2711, 0.0819, 0.9874], ["O", "4e", 0.2992, 0.1243, 0.3678], ["O", "4e", 0.4677, 0.5348, 0.7413], ["O", "4e", 0.4819, 0.6766, 0.3321]], "relaxed_in": "r²SCAN+U (U = 1.7 eV on Mn)", "starting_structure": "a calculated one from the Materials Project"}, "ground_state": {"method": "r²SCAN+U", "program": "dft", "energy_above_hull_meV_per_atom": 0, "magnetic_order": "ferrimagnetic", "kind_of_order_is_decided_in_this_method": false}, "notes_on_the_results": {"notes": ["The remaining notes are on the crystal's structure and ground state.", "The magnetic order is undecided, since the lowest states are too close to rank with confidence.", "The gap depends on the order: in r²SCAN+U and on the same k-points, another state, with opposed spins and no net moment, has a gap that is 0.22 eV wider."]}, "run_times": {"this_property": ["HSE06 single point (52 atoms, 4 k-points, spin-polarised): 41 s on 16 vCPUs (AMD EPYC).", "HSE06 DFPT permittivity and Born charges with their ground state (52 atoms, 4 k-points, spin-polarised): 12 min on 32 vCPUs (AMD EPYC).", "Together these used 6.8 vCPU-hours."]}}